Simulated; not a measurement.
{"formula": "Ti9Fe2Ru18B8", "space_group": "P4/mbm", "property": "a calculation that gave no result", "of": {"calculation": "a solute", "settings": {"element": "Cu", "on": "any", "vacancy": false}}, "method": {"name": "a solute, for the crystal as relaxed in r²SCAN", "program": "dft"}, "notes": ["The remaining notes are on the crystal's structure and ground state.", "r²SCAN puts the magnetic metals Cr, Fe and Co too low in energy beside many of their compounds, so one that has been made can seem unstable, most of all where that element is among its competing phases.", "r²SCAN can give a metal moments that are too large, or that the real one lacks, and can choose the wrong order."], "structure": {"cell": {"a": 17.518, "c": 2.979}, "sites": [["Ti", "2a", 0, 0, 0], ["Ti", "4g", 0.1725, 0.6725, 0], ["Ti", "4g", 0.3026, 0.8026, 0], ["Ti", "8i", 0.0358, 0.8126, 0], ["Fe", "4g", 0.0512, 0.5512, 0], ["Ru", "4h", 0.4203, 0.9203, 0.5], ["Ru", "8j", 0.0521, 0.6708, 0.5], ["Ru", "8j", 0.0685, 0.0989, 0.5], ["Ru", "8j", 0.081, 0.2555, 0.5], ["Ru", "8j", 0.1685, 0.7899, 0.5], ["B", "8i", 0.0372, 0.3361, 0], ["B", "8i", 0.1205, 0.1703, 0]], "relaxed_in": "r²SCAN", "starting_structure": "a measured one from the Crystallography Open Database"}, "ground_state": {"method": "r²SCAN", "program": "dft", "energy_above_hull_meV_per_atom": 2, "magnetic_order": "antiferromagnetic"}, "notes_on_the_results": {"notes": ["The calculation didn't finish.", "The remaining notes are on the crystal's structure and ground state.", "Against the structure on which the magnetic orders were first compared, the lowest one's relaxation shifts atoms by up to 0.08 Å."]}, "run_times": {"this_calculation": ["Choice of a supercell, 2 runs: 2 s each on 16 vCPUs.", "r²SCAN single point, 3 runs (148 atoms, 108 k-points, spin-polarised): 11 to 22 min each on 16 vCPUs (Intel Xeon), summing to 44 min.", "r²SCAN single point, 38 runs (296 atoms, 8 k-points, spin-polarised): 4.8 to 17 min each on 32 vCPUs, summing to 7.0 h.", "r²SCAN relaxation in a fixed cell, 19 runs (296 atoms, 8 k-points, spin-polarised): from 8.2 min (5 steps) to 28 min (6 steps) on 32 vCPUs, summing to 6.0 h.", "r²SCAN single point, out of memory, 19 runs (296 atoms, 54 k-points, spin-polarised): 15 to 48 s each on 16 vCPUs, summing to 8.7 min.", "Together these used 430 vCPU-hours."]}}